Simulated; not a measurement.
{"formula": "Y3MnO6", "space_group": "Cmc2_1", "property": "band gap", "method": {"name": "HSE06, without phonons or spin–orbit coupling", "program": "dft", "known_error": "In our tests on 44 magnetic insulators of 3d metals, HSE06 missed the measured gap, mostly an edge of absorption, by 0.7 eV on average, and was usually too wide."}, "notes": ["HSE06's band edges were sought on its k-mesh, at points where the ground state's bands lie at or near their edges, and where its own levels pointed to a narrower gap. So a place that symmetry doesn't fix is usually taken from those bands, and is only rough.", "Excitations within a partly filled d shell can absorb light far below this gap.", "Coordinates of k are in the reciprocal axes of the conventional cell.", "The remaining notes are on the crystal's structure and ground state.", "r²SCAN+U can choose the wrong magnetic order, or give one to a crystal that really has none."], "caution": "The crystal's structure or ground state is in some doubt; see the notes after the results.", "structure": {"cell": {"a": 8.972, "b": 10.801, "c": 5.384}, "sites": [["Y", "4a", 0, 0.105, 0], ["Y", "8b", 0.2058, 0.3832, 0.0557], ["Mn", "4a", 0, 0.3571, 0.5654], ["O", "4a", 0, 0.2796, 0.2575], ["O", "4a", 0, 0.4801, 0.8429], ["O", "8b", 0.1497, 0.253, 0.7452], ["O", "8b", 0.1581, 0.0144, 0.2789]], "relaxed_in": "r²SCAN+U (U = 1.7 eV on Mn)", "starting_structure": "a guess, made by putting other elements into a known structure and scaling its cell"}, "values": {"band_gap_eV": 2.88, "gap_type": "indirect", "valence_top_at": "zone-boundary point k = (0, 0, 0.5)", "conduction_bottom_at": "near k = (0, 0.69, 0.09)", "least_direct_gap_eV": 2.95, "least_direct_gap_at": "near k = (0, 0.41, 0.21)", "sizes_of_the_largest_moments_within_atomic_spheres_μB": {"Mn": 3.19}}, "ground_state": {"method": "r²SCAN+U", "program": "dft", "energy_above_hull_meV_per_atom": 80, "band_gap_eV": 1.56, "magnetic_order": "antiferromagnetic"}, "notes_on_the_results": {"notes": ["The remaining notes are on the crystal's structure and ground state.", "The crystal's relaxation moved far from the starting structure.", "In rougher runs, whose k-points may differ, another magnetic order lies only 3.0 meV per Mn above the one that is given, and has a gap in r²SCAN+U that is about 0.4 eV narrower."]}, "run_times": {"this_property": ["HSE06 single point with band energies (20 atoms, 36 k-points, bands at 7 k-points, spin-polarised): 1.8 min on 16 vCPUs (AMD EPYC)."]}}